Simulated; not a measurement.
{"formula": "TaO(AsO4)", "space_group": "P4/n", "property": "relaxed structure and formation energy", "method": {"name": "r²SCAN", "program": "dft", "known_error": "On oxides and halides in our tests, it missed measured formation enthalpies by 0.07 eV per atom and volumes by 1% on average. Its competing phases and elements may have used one too. Put on one zero, their energies agreed within 0.13 meV per atom in nine of ten, but about one magnetic run in fifty ended in another state."}, "notes": ["A learned potential took the relaxation's first steps, and DFT finished it. No distortion of lower symmetry was looked for, except any that an order of spins or orbitals brings, so the crystal may be unstable against one.", "The values with spin–orbit coupling rest on a further run, with no atom moved. All the others leave it out.", "The hull is built from a list of measured and predicted phases of these elements, in the same method. Most of those were relaxed by a learned potential and then loosely by DFT, which in a few left the potential's cell as it was.", "In our tests the cohesive energies of 22 transition metals missed by 0.4 eV per atom on average, and a compound carries its elements' errors in proportion.", "A label such as O1 counts that element's sites, in the structure's order.", "The formation energy is relative to bcc Ta, black As (not its usual form) and O₂ molecules.", "In a wide-gap oxide of Ti, V, Nb, Ta, Mo or W, the gap in r²SCAN is typically 0 to 15% below the measured edge of absorption, by our tests."], "structure": {"origin_choice": 2, "cell": {"a": 6.61, "c": 3.969}, "sites": [["Ta", "2c", 0.25, 0.25, 0.2747], ["As", "2a", 0.25, 0.75, 0], ["O", "2c", 0.25, 0.25, 0.7348], ["O", "8g", 0.0458, 0.7004, 0.7638]], "relaxed_in": "r²SCAN", "before_relaxation": {"source": "a calculated one from the Open Quantum Materials Database", "space_group": "P4/n", "origin_choice": 2, "cell": {"a": 6.525, "c": 3.948}, "sites": [["Ta", "2c", 0.25, 0.25, 0.2821], ["As", "2a", 0.25, 0.75, 0], ["O", "2c", 0.25, 0.25, 0.75], ["O", "8g", 0.047, 0.6823, 0.7541]]}}, "values": {"formation_energy_eV_per_atom": -2.211, "energy_above_hull_meV_per_atom": 15, "cohesive_energy_eV_per_atom": 5.79, "band_gap_eV": 4.16, "gap_is_direct": false, "least_direct_gap_eV": 4.43, "density_g_per_cm3": 6.43, "volume_Å3_per_atom": 12.39, "magnetic_order": "none", "formation_energy_with_spin_orbit_eV_per_atom": -2.208, "band_gap_with_spin_orbit_eV": 4.13, "least_direct_gap_with_spin_orbit_eV": 4.39, "dimensions_of_bonding": 3, "is_polar": false, "nearest_neighbours_Å": {"As–O": 1.68, "Ta–O": 1.83}, "neighbours": {"Ta": "6 O (1 at 1.83, 4 at 1.99 and 1 at 2.14 Å) [TaO₆ octahedron, uneven bonds, angles 86 to 94°]", "As": "4 O at 1.68 Å [AsO₄ tetrahedron]", "O1": "2 Ta at 1.83 and 2.14 Å (180° apart)", "O2": "1 As at 1.68 Å and 1 Ta at 1.99 Å (As–O–Ta 143°)"}, "shortest_distances_of_other_pairs_Å": {"Ta–Ta": 3.97}, "lowest_mixture_of_other_formulas": [{"formula": "Ta9O21(AsO4)", "space_group": "I-4", "share_of_atoms": 0.556, "formation_energy_eV_per_atom": -2.934, "structure_is_by_analogy": true}, {"formula": "As2O5", "space_group": "P2_12_12_1", "share_of_atoms": 0.444, "formation_energy_eV_per_atom": -1.209, "structure_is_from": "the Materials Project"}], "energy_above_that_mixture_meV_per_atom": -44}, "notes_on_the_results": {"notes": ["Through its 6 O, Ta shares corners with 2 Ta (Ta–O–Ta 180°) and 4 As. Through its 4 O, As shares corners with 4 Ta.", "The crystal lies 15 meV per atom above another structure of this formula, one from our own calculations in space group Cmc2_1. That structure has a formation energy of −2.227 eV per atom and 15.6 Å³ per atom, and is listed with 14 atoms in its primitive cell. On its own mesh of k-points, that structure's gap is 4.1 eV in r²SCAN.", "The relaxed crystal is itself among the listed phases, one from our own calculations.", "No moments survive from a start with parallel spins.", "The band gap is indirect, from a point near k = (0.44, 0.07, 0.5) to Γ. The least direct gap lies at a point near k = (0, 0, 0.44). Here k is in the reciprocal axes of the conventional cell."]}, "run_times": {"relaxation_and_ground_state": ["The learned potential PET-MAD, first guess at the structure, which DFT may not use (14 atoms): 10 s on 4 vCPUs (AMD EPYC).", "r²SCAN single point, 3 runs (14 atoms): from 6 s (45 k-points) to 17 s (216 k-points) on 4 vCPUs (AMD EPYC), summing to 33 s.", "r²SCAN relaxation (14 atoms, 48 k-points, 7 steps): 16 s on 4 vCPUs (AMD EPYC).", "r²SCAN single point with band energies, 3 runs (14 atoms, 48 k-points): from 9 s (bands at 22 k-points) to 15 s (bands at 70 k-points) on 4 vCPUs (AMD EPYC), summing to 33 s.", "r²SCAN+SOC single point with band energies (14 atoms, 45 k-points, bands at 12 k-points): 7 s on 16 vCPUs (AMD EPYC).", "Together these used 8.0 vCPU-minutes."]}}